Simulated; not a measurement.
{"formula": "Ba4Hf3O10", "space_group": "I4/mmm", "property": "dielectric response", "method": {"name": "r²SCAN perturbation theory, at 0 K", "program": "dft", "known_error": "In our tests against measurements, in r²SCAN, electronic permittivities under 5, in transition metals' compounds, were typically 10% off (4 crystals), and static ones from 20 to 40 were 16% off (20, mostly measured at room temperature)."}, "notes": ["The indices and the reflectance, at normal incidence, hold well below the gap and above the vibrations, and the polarisability is by Clausius and Mossotti's relation. A single permittivity is a mean over directions, and the single index and the reflectance follow from the mean electronic permittivity. The principal indices are listed lowest first, and the birefringence is their spread.", "Tensors have x along a and y in the plane of a and b, and a Born tensor is that of the atom at its site's listed position, with a row for each direction of the field. An element's sites are numbered in the structure's order.", "The listed frequencies are harmonic, at Γ and transverse, with each degenerate set given once. Stability away from Γ wasn't calculated.", "The values leave out spin–orbit coupling.", "The remaining notes are on the crystal's structure and ground state.", "The gap in r²SCAN is typically 20 to 30% too narrow, by our tests."], "structure": {"cell": {"a": 4.175, "c": 30.162}, "sites": [["Ba", "4e", 0, 0, 0.2963], ["Ba", "4e", 0, 0, 0.4313], ["Hf", "2a", 0, 0, 0], ["Hf", "4e", 0, 0, 0.1394], ["O", "4c", 0, 0.5, 0], ["O", "4e", 0, 0, 0.0693], ["O", "4e", 0, 0, 0.2082], ["O", "8g", 0, 0.5, 0.1386]], "relaxed_in": "r²SCAN", "starting_structure": "a calculated one from the Alexandria database"}, "values": {"static_permittivity": 31.6, "electronic_permittivity": 4.21, "ionic_permittivity": 27.4, "refractive_index": 2.05, "principal_refractive_indices": [2.049, 2.049, 2.056], "birefringence": 0.007, "reflectance_below_the_gap": 0.119, "electronic_polarisability_Å3_per_formula_unit": 32.4, "static_permittivity_tensor": [[35.3, 0, 0], [0, 35.3, 0], [0, 0, 24.1]], "electronic_permittivity_tensor": [[4.2, 0, 0], [0, 4.2, 0], [0, 0, 4.23]], "born_charges_e": [{"site": "Ba1", "mean": 2.7, "tensor": [[2.55, 0, 0], [0, 2.55, 0], [0, 0, 3.01]]}, {"site": "Ba2", "mean": 2.72, "tensor": [[2.75, 0, 0], [0, 2.75, 0], [0, 0, 2.67]]}, {"site": "Hf1", "mean": 5.69, "tensor": [[5.74, 0, 0], [0, 5.74, 0], [0, 0, 5.59]]}, {"site": "Hf2", "mean": 5.57, "tensor": [[5.67, 0, 0], [0, 5.67, 0], [0, 0, 5.37]]}, {"site": "O1", "mean": -2.81, "tensor": [[-2.01, 0, 0], [0, -4.49, 0], [0, 0, -1.93]]}, {"site": "O2", "mean": -2.81, "tensor": [[-2.02, 0, 0], [0, -2.02, 0], [0, 0, -4.37]]}, {"site": "O3", "mean": -2.65, "tensor": [[-2.1, 0, 0], [0, -2.1, 0], [0, 0, -3.75]]}, {"site": "O4", "mean": -2.79, "tensor": [[-2.03, 0, 0], [0, -4.44, 0], [0, 0, -1.9]]}], "infrared_active_frequencies_cm-1": [64, 107, 109, 118, 122, 168, 180, 209, 224, 238, 250, 413, 475, 513, 523, 660], "permittivity_that_each_adds": [0.02, 0.33, 7.36, 0.0, 2.01, 0.23, 7.21, 3.69, 1.08, 0.15, 3.94, 0.0, 0.43, 0.0, 0.86, 0.02], "other_optical_frequencies_cm-1": [52, 86, 105, 109, 142, 146, 195, 226, 234, 253, 261, 269, 403, 520, 550, 709], "highest_polar_longitudinal_frequency_cm-1": 683}, "ground_state": {"method": "r²SCAN", "program": "dft", "energy_above_hull_meV_per_atom": 0, "magnetic_order": "none"}, "notes_on_the_results": {"notes": ["Of the 27.4 that the ions add to the mean permittivity, 7.36 comes from the vibration at 109 cm⁻¹ (kinetic energy 56% Ba, 24% Hf and 19% O), 7.21 from that at 180 cm⁻¹ (78% O and 20% Hf) and 3.94 from that at 250 cm⁻¹ (73% O and 26% Hf). The lowest vibration that adds 0.1 or more is at 107 cm⁻¹ (59% Hf, 30% Ba and 11% O), and adds 0.33. The polar vibrations' mean frequency, weighted by what each adds and taken over inverse squares, is 152 cm⁻¹.", "The lowest optical vibration's kinetic energy is 48% Ba and 43% Hf, and the highest one's 99% O.", "The structure's symmetry forbids piezoelectricity."]}, "run_times": {"this_property": ["r²SCAN DFPT Γ-point phonons, permittivity and Born charges with their ground state (17 atoms, 49 k-points, 128-point k-mesh for the field's response in a reduced basis): 14 min on 16 vCPUs (AMD EPYC)."]}}